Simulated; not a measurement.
{"series": "The ions of Mn(EtCp)₂₋ₙFₙ, in the gas", "what_changes": "the number of EtCp ligands that F replaces, n", "about": "These values are gathered from the members' own records, and the series may have further members that aren't given here. A pair of members is compared in the methods that have both. The methods disagree on it if two put it in opposite orders, each by more than any stated margin, and it's otherwise too close to tell if one is within that margin. Signs are counted likewise. A percentage is null where the mean size is within the margin. Agreement between methods doesn't show that they're right.", "quantities": [{"quantity": "the vertical ionisation energy, in eV", "methods_and_checks": ["Single points in PySCF, in a triple-zeta basis with diffuse functions (quadruple zeta for CCSD(T)), on ωB97X-D3(BJ) structures, with a shared spin–orbit shift and, unless the value is vertical, zero-point energy. A member may never have been made. The check that follows covers only the members that are marked as within it. On 24 measured vertical ionisation energies of transition metals' compounds (d⁰ and d¹⁰ halides and oxides, metallocenes and two carbonyls), ωB97M-V is off by a mean of 0.22 eV (2.3%), which passes the limit of 5% that was set beforehand, as do its trends."], "members": [{"member": "Mn(EtCp)2", "note": "It's within the check. The methods disagree on the spin of Mn(EtCp)2: the sextet is lower in PBE0-D3(BJ) and B2GP-PLYP-D3(BJ), by up to 0.19 eV. The relaxed Mn(EtCp)2 is taken as the doublet in every method. ωB97M-V lies 0.38 eV outside the other functionals' range for this value, so the main value is unsure. In smaller compounds of transition metals where it did so, CCSD(T) usually lay towards the others.", "ωB97M-V": 6.01, "PBE0-D3(BJ)": 5.63, "r²SCAN-D4": 5.54, "B2GP-PLYP-D3(BJ)": 5.51}, {"member": "MnF2", "ωB97M-V": 11.6, "PBE0-D3(BJ)": 11.6, "r²SCAN-D4": 11.27, "B2GP-PLYP-D3(BJ)": 11.81, "CCSD(T)": 11.9}], "agreement": {"margin": 0.05, "all methods": {"on_each_member's_sign": {"agree": 2, "disagree": 0}, "on_each_pair's_order": {"agree": 1, "disagree": 0}}, "PBE0-D3(BJ) against ωB97M-V": {"on_each_member's_sign": {"agree": 2, "disagree": 0}, "on_each_pair's_order": {"agree": 1, "disagree": 0}, "mean_difference": -0.19, "mean_absolute_difference_as_percent_of_the_mean_size": 2.2, "mean_absolute_difference_in_changes_between_members_as_percent_of_their_mean_size": 6.8}, "r²SCAN-D4 against ωB97M-V": {"on_each_member's_sign": {"agree": 2, "disagree": 0}, "on_each_pair's_order": {"agree": 1, "disagree": 0}, "mean_difference": -0.4, "mean_absolute_difference_as_percent_of_the_mean_size": 4.5, "mean_absolute_difference_in_changes_between_members_as_percent_of_their_mean_size": 2.5}, "B2GP-PLYP-D3(BJ) against ωB97M-V": {"on_each_member's_sign": {"agree": 2, "disagree": 0}, "on_each_pair's_order": {"agree": 1, "disagree": 0}, "mean_difference": -0.145, "mean_absolute_difference_as_percent_of_the_mean_size": 4.0, "mean_absolute_difference_in_changes_between_members_as_percent_of_their_mean_size": 12.7}}}, {"quantity": "the adiabatic ionisation energy, in eV", "methods_and_checks": ["Single points in PySCF, in a triple-zeta basis with diffuse functions (quadruple zeta for CCSD(T)), on ωB97X-D3(BJ) structures, with a shared spin–orbit shift and, unless the value is vertical, zero-point energy. A member may never have been made. Each ion has the lowest form that any start reached. Other isomers weren't searched for, and may lie lower. The check that follows covers only the members that are marked as within it. On 23 measured adiabatic ionisation energies of transition metals' compounds (small oxides, carbonyls, Cp compounds and three monofluorides), ωB97M-V is off by a mean of 0.22 eV (2.9%), which passes the limit of 5% that was set beforehand, as do its trends."], "members": [{"member": "Mn(EtCp)2", "note": "It's within the check. The methods disagree on the spin of Mn(EtCp)2: the sextet is lower in PBE0-D3(BJ) and B2GP-PLYP-D3(BJ), by up to 0.19 eV. The relaxed Mn(EtCp)2 is taken as the doublet in every method. ωB97M-V lies 0.38 eV outside the other functionals' range for this value, so the main value is unsure. In smaller compounds of transition metals where it did so, CCSD(T) usually lay towards the others.", "ωB97M-V": 6.01, "PBE0-D3(BJ)": 5.63, "r²SCAN-D4": 5.53, "B2GP-PLYP-D3(BJ)": 5.51}, {"member": "MnF2", "ωB97M-V": 11.13, "PBE0-D3(BJ)": 11.07, "r²SCAN-D4": 10.67, "B2GP-PLYP-D3(BJ)": 11.32, "CCSD(T)": 11.34}], "agreement": {"margin": 0.05, "all methods": {"on_each_member's_sign": {"agree": 2, "disagree": 0}, "on_each_pair's_order": {"agree": 1, "disagree": 0}}, "PBE0-D3(BJ) against ωB97M-V": {"on_each_member's_sign": {"agree": 2, "disagree": 0}, "on_each_pair's_order": {"agree": 1, "disagree": 0}, "mean_difference": -0.22, "mean_absolute_difference_as_percent_of_the_mean_size": 2.6, "mean_absolute_difference_in_changes_between_members_as_percent_of_their_mean_size": 6.2}, "r²SCAN-D4 against ωB97M-V": {"on_each_member's_sign": {"agree": 2, "disagree": 0}, "on_each_pair's_order": {"agree": 1, "disagree": 0}, "mean_difference": -0.47, "mean_absolute_difference_as_percent_of_the_mean_size": 5.5, "mean_absolute_difference_in_changes_between_members_as_percent_of_their_mean_size": 0.4}, "B2GP-PLYP-D3(BJ) against ωB97M-V": {"on_each_member's_sign": {"agree": 2, "disagree": 0}, "on_each_pair's_order": {"agree": 1, "disagree": 0}, "mean_difference": -0.155, "mean_absolute_difference_as_percent_of_the_mean_size": 4.0, "mean_absolute_difference_in_changes_between_members_as_percent_of_their_mean_size": 13.5}}}, {"quantity": "the adiabatic electron affinity, in eV", "methods_and_checks": ["Single points in PySCF, in a triple-zeta basis with diffuse functions (quadruple zeta for CCSD(T)), on ωB97X-D3(BJ) structures, with a shared spin–orbit shift and, unless the value is vertical, zero-point energy. A member may never have been made. Each ion has the lowest form that any start reached. Other isomers weren't searched for, and may lie lower. The check that follows covers only the members that are marked as within it. On 36 measured adiabatic electron affinities of transition metals' compounds (mostly oxides and carbonyls, with only two halides), ωB97M-V is off by a mean of 0.20 eV (9.8%), which passes the limit of 12% that was set beforehand, as do its trends."], "members": [{"member": "Mn(EtCp)2", "note": "The methods disagree on the spin of Mn(EtCp)2: the sextet is lower in PBE0-D3(BJ) and B2GP-PLYP-D3(BJ), by up to 0.19 eV. The relaxed Mn(EtCp)2 is taken as the doublet in every method. The double hybrid lies 0.62 eV outside the other functionals' range for this value. Either side may be wrong, as where one determinant describes a species badly.", "ωB97M-V": 0.36, "PBE0-D3(BJ)": 0.44, "r²SCAN-D4": 0.75, "B2GP-PLYP-D3(BJ)": 1.36}, {"member": "MnF2", "note": "In the reference determinant of CCSD(T), MnF2⁻ is a mixture of spins (⟨S²⟩ is 6.52, against 6.00 for a pure quintet), which makes CCSD(T) and B2GP-PLYP-D3(BJ) less sure.", "ωB97M-V": 1.24, "PBE0-D3(BJ)": 0.97, "r²SCAN-D4": 0.99, "B2GP-PLYP-D3(BJ)": 0.94, "CCSD(T)": 1.0}], "agreement": {"margin": 0.05, "all methods": {"on_each_member's_sign": {"agree": 2, "disagree": 0}, "on_each_pair's_order": {"agree": 0, "disagree": 1}}, "PBE0-D3(BJ) against ωB97M-V": {"on_each_member's_sign": {"agree": 2, "disagree": 0}, "on_each_pair's_order": {"agree": 1, "disagree": 0}, "mean_difference": -0.095, "mean_absolute_difference_as_percent_of_the_mean_size": 21.9, "mean_absolute_difference_in_changes_between_members_as_percent_of_their_mean_size": 39.8}, "r²SCAN-D4 against ωB97M-V": {"on_each_member's_sign": {"agree": 2, "disagree": 0}, "on_each_pair's_order": {"agree": 1, "disagree": 0}, "mean_difference": 0.07, "mean_absolute_difference_as_percent_of_the_mean_size": 40.0, "mean_absolute_difference_in_changes_between_members_as_percent_of_their_mean_size": 72.7}, "B2GP-PLYP-D3(BJ) against ωB97M-V": {"on_each_member's_sign": {"agree": 2, "disagree": 0}, "on_each_pair's_order": {"agree": 0, "disagree": 1}, "mean_difference": 0.35, "mean_absolute_difference_as_percent_of_the_mean_size": 81.2, "mean_absolute_difference_in_changes_between_members_as_percent_of_their_mean_size": 147.7}}}, {"quantity": "the peak of the total cross section for ionisation by electrons, in Å²", "methods_and_checks": ["The binary-encounter-Bethe (BEB) model, on PySCF's Hartree–Fock orbitals with its threshold moved to DFT's ionisation energy, or on G₀W₀'s levels from ωB97X-D3(BJ). Both have core potentials beyond Ne. On 1 measured peak cross section of a transition metal's compound, BEB on Hartree–Fock's levels is off by 0.30 Å² (2.0%), but that is too few to judge."], "members": [{"member": "Mn(EtCp)2", "note": "The methods disagree on the spin of Mn(EtCp)2: the sextet is lower in PBE0-D3(BJ) and B2GP-PLYP-D3(BJ), by up to 0.19 eV. The relaxed Mn(EtCp)2 is taken as the doublet in every method.", "BEB on Hartree–Fock's levels": 35.5, "BEB on G₀W₀'s levels": 41.1}, {"member": "MnF2", "BEB on Hartree–Fock's levels": 5.0, "BEB on G₀W₀'s levels": 6.07}], "agreement": {"BEB on G₀W₀'s levels against BEB on Hartree–Fock's levels": {"on_each_member's_sign": {"agree": 2, "disagree": 0}, "on_each_pair's_order": {"agree": 1, "disagree": 0}, "mean_difference": 3.34, "mean_absolute_difference_as_percent_of_the_mean_size": 16.5, "mean_absolute_difference_in_changes_between_members_as_percent_of_their_mean_size": 14.9}}}, {"quantity": "the mean static electronic polarisability, in Å³", "methods_and_checks": ["ωB97M-V without its VV10 term, in PySCF, with all electrons in x2c-TZVPPall and diffuse functions. The polarisability is the electronic part alone, from the dipole in small static fields. The check that follows covers only the members that are marked as within it. On 16 measured polarisabilities (of hydrides, halides, three metallocenes and OsO4), ωB97M-V is off by a mean of 0.31 Å³ (3.6%), which passes the limit of 6% that was set beforehand, as do its trends."], "members": [{"member": "Mn(EtCp)2", "note": "The methods disagree on the spin of Mn(EtCp)2: the sextet is lower in PBE0-D3(BJ) and B2GP-PLYP-D3(BJ), by up to 0.19 eV. The relaxed Mn(EtCp)2 is taken as the doublet in every method.", "ωB97M-V": 25.4}, {"member": "MnF2", "ωB97M-V": 3.69}]}]}